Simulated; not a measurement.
{"formula": "Na5Gd4Si4O16F", "space_group": "I-4", "property": "magnetic ground state among collinear orders", "method": {"name": "r²SCAN", "program": "dft", "known_error": "On compounds whose moments are Gd's in our tests, it told rightly whether a magnet has a net moment or is an antiferromagnet in 74 of 88, and gave a net moment to 14 of the 68 antiferromagnets. Its competing phases and elements may have used one too. Put on one zero, their energies agreed within 0.13 meV per atom in nine of ten, but about one magnetic run in fifty ended in another state."}, "notes": ["The moments are spins alone, and a site's is that within a sphere whose radius is about 0.4 of its atom's shortest bond.", "The gap in r²SCAN is typically 20 to 30% too narrow, by our tests."], "caution": "Some of these results are doubtful; see the notes after them.", "values": {"magnetic_order": "antiferromagnetic", "kind_of_order_is_decided_in_this_method": false, "net_moment_μB_per_formula_unit": 0.0, "site_moments_μB": {"Gd": [6.87, -6.87]}, "list_of_orders": [{"order": "the ground state's order (spins opposed in all of the Gd–Gd pairs at 3.59 Å, none at 4.44 Å and none at 5.07 Å)", "energy_meV_per_magnetic_atom": -0.6}, {"order": "spins opposed in all of the Gd–Gd pairs at 3.59 Å, half at 4.44 Å and none at 5.07 Å", "energy_meV_per_magnetic_atom": -0.5}, {"order": "spins opposed in all of the Gd–Gd pairs at 3.59 Å, all at 4.44 Å and none at 5.07 Å", "energy_meV_per_magnetic_atom": -0.5}, {"order": "spins opposed in half of the Gd–Gd pairs at 3.59 Å, none at 4.44 Å and all at 5.07 Å", "energy_meV_per_magnetic_atom": -0.3}, {"order": "parallel spins", "energy_meV_per_magnetic_atom": 0}]}, "structure": {"cell": {"a": 11.689, "c": 5.439}, "sites": [["Na", "2a", 0, 0, 0], ["Na", "8g", 0.0889, 0.3943, 0.4875], ["Gd", "8g", 0.1159, 0.8169, 0.4768], ["Si", "8g", 0.1031, 0.2474, 0.9893], ["O", "8g", 0.0345, 0.2101, 0.7413], ["O", "8g", 0.0482, 0.1851, 0.2287], ["O", "8g", 0.1079, 0.386, 0.0217], ["O", "8g", 0.2032, 0.7658, 0.062], ["F", "2b", 0, 0, 0.5]], "relaxed_in": "r²SCAN", "starting_structure": "a calculated one from the Materials Project"}, "ground_state": {"method": "r²SCAN", "program": "dft", "energy_above_hull_meV_per_atom": 0}, "notes_on_the_results": {"notes": ["By their coarse meshes of k-points, the list's energies can be several meV off.", "The lowest orders that were compared lie within 1 meV per magnetic atom of each other, so in this method the crystal would order only below about 10 K, if at all, unless other pairs of spins couple more strongly.", "The magnetic order is undecided, since the lowest states are too close to rank with confidence. One of them has a net moment of 14.0 μB per formula unit, and the values are for another. Spins are opposed in all of the Gd–Gd pairs at 3.59 Å and in none at 4.44 Å. The spins form (110) layers 1.1 to 3.3 Å apart, two up and two down. The pairs that F bridges at over 140° are Gd–F–Gd at 5.07 Å (174°), all parallel.", "This is the lowest state found from nine collinear starts. The list's distances and energies, per Gd, are from rougher runs with fewer k-points, on the structure relaxed from parallel spins. With the full k-points, and relaxed only where that promised a gain, this state lies 0.6 meV per Gd below parallel spins. Relaxing this order promised next to no gain, so its structure is the one to which the parallel start relaxed. In the rougher runs, an opposed order at −0.5 meV per Gd has a gap in r²SCAN that is 0.09 eV wider than parallel spins'. The list leaves out further states, from −0.2 up."]}}